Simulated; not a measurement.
{"formula": "Rb2Ni2TeO6", "space_group": "C2/m", "property": "lattice thermal conductivity", "of": {"temperature_K": 300}, "method": {"name": "the phonons' Boltzmann equation with three-phonon, four-phonon and isotope scattering but none by spins, and wave-like tunnelling between branches, on forces from r²SCAN+U", "program": "The DFT code, phono3py 4.13 and FourPhonon 1.3, with our own scripts for the force constants", "known_error": "In our test of r²SCAN near 300 K on 44 crystals that are bonded in three dimensions, it lay typically 13% above single crystals' measured values and 50% above polycrystals', and one in ten was off by a factor of 2. None of those was a metal or a magnet, or held hydrogen."}, "notes": ["The crystal is taken as perfectly ordered, and any mixing of its elements on one kind of site, as in a solid solution, would usually lower the conductivity, and greatly if their masses differ widely.", "The conductivity is a mean over directions, for the perfect lattice as it is at 0 K, whether or not that survives to this temperature.", "The force constants were fitted to the forces in 64 randomly displaced supercells, with Born charges found by perturbation theory with PBEsol+U, on the crystal as relaxed in that, with a U of 6.2 eV on Ni.", "The forces are those of the antiferromagnetic state that was calculated, at 0 K. Heat that the spins carry is left out, and so is their scattering of phonons. That scattering would lower the lattice's part, above all where the spins are disordered. In our test at 300 K, MnF₂, MnO and MnTe, and NiO and Fe₂O₃ with a U, came out at 0.7 to 1.4 times their measured conductivities, but Cr₂O₃ at 3.4 times.", "The strongest bonds set the cubic forces' share, which says little of a loosely held atom.", "The carriers' medians are weighted by the heat that each mode carries, and that of the free path needn't be the product of the other two. These medians follow whichever modes still carry the heat, so more scattering can raise them.", "Branches are counted from the lowest at each wavevector.", "The phonons' mesh has 770 wavevectors, and a listed mode's share of the heat is that of all its equivalent wavevectors together. The modes nearest Γ also stand for the longer waves that the mesh misses, so their shares, and those of the lowest frequencies, depend on the mesh.", "Tunnelling between branches is in the conductivity, and is left out of the shares of the heat and of the medians.", "The heat capacity and the diffusivity too are the vibrations' alone.", "Wavevectors q are in the reciprocal axes of the conventional cell. After ≡ comes the shortest equivalent one.", "The values leave out spin–orbit coupling.", "The remaining notes are on the crystal's structure and ground state.", "In our tests on oxides of divalent Mn or Ni, the gap in r²SCAN with a U was mostly too narrow, by up to 1.8 eV.", "r²SCAN+U can choose the wrong magnetic order, or give one to a crystal that really has none."], "structure": {"cell": {"a": 5.337, "b": 9.223, "c": 6.821, "beta": 108.46}, "sites": [["Rb", "4g", 0, 0.171, 0], ["Ni", "4h", 0, 0.3336, 0.5], ["Te", "2c", 0, 0, 0.5], ["O", "4i", 0.2469, 0, 0.3416], ["O", "8j", 0.218, 0.1553, 0.6627]], "relaxed_in": "r²SCAN+U (U = 2.4 eV on Ni)", "starting_structure": "a calculated one from the Alexandria database"}, "values": {"conductivity_W_per_m_K": 3.5, "conductivity_by_axis_W_per_m_K": {"a": 4.1, "b": 4.0, "c": 2.7}, "principal_conductivities_W_per_m_K": [2.5, 4.0, 4.1], "isotopically_pure_conductivity_W_per_m_K": 3.6, "conductivity_in_100_nm_grains_W_per_m_K": 2.6, "conductivity_by_axis_within_one_100_nm_grain_W_per_m_K": {"a": 3.2, "b": 3.2, "c": 1.7}, "frequency_below_which_heat_is_carried_in_100_nm_grains_cm-1": {"50%": 97, "90%": 226}, "percent_of_heat_by_the_lowest_three_branches_in_100_nm_grains": 44, "lattice_thermal_diffusivity_mm2_per_s": 1.5, "isochoric_heat_capacity_MJ_per_m3_K": 2.29, "heat_carriers": {"median_free_path_nm": 10, "median_speed_km_per_s": 2.7, "median_lifetime_ps": 3.1, "percent_of_heat_capacity_that_carries_half_the_heat": 1.2}, "frequency_below_which_heat_is_carried_cm-1": {"50%": 65, "90%": 212}, "percent_of_heat_by_frequency_cm-1": {"0 to 50": 45, "50 to 100": 18, "100 to 150": 15, "150 to 200": 10, "200 to 250": 6, "250 to 300": 2, "over 300": 5}, "percent_of_heat_by_branch": {"1": 18, "2": 21, "3": 18, "4": 5, "5": 6, "6": 8, "7 to 33": 24}, "modes_that_carry_the_most_heat": [{"branch": 1, "at": "q = (1/11, 0, 0)", "equivalent_wavevectors": 2, "frequency_cm-1": 15, "speed_km_per_s": 3.8, "lifetime_ps": 95, "percent_of_heat": 4.2}, {"branch": 3, "at": "q = (0, 1/5, 0)", "equivalent_wavevectors": 2, "frequency_cm-1": 44, "speed_km_per_s": 5.6, "lifetime_ps": 30, "percent_of_heat": 3.9}, {"branch": 3, "at": "q = (1/11, 0, 0)", "equivalent_wavevectors": 2, "frequency_cm-1": 32, "speed_km_per_s": 5.2, "lifetime_ps": 33, "percent_of_heat": 2.7}, {"branch": 2, "at": "q = (0, 1/5, 1/7)", "equivalent_wavevectors": 4, "frequency_cm-1": 37, "speed_km_per_s": 3.5, "lifetime_ps": 34, "percent_of_heat": 2.7}, {"branch": 3, "at": "q = (0, 0, 1/7)", "equivalent_wavevectors": 2, "frequency_cm-1": 39, "speed_km_per_s": 5.2, "lifetime_ps": 22, "percent_of_heat": 2.4}, {"branch": 2, "at": "q = (1/11, 0, −1/7)", "equivalent_wavevectors": 2, "frequency_cm-1": 28, "speed_km_per_s": 3.7, "lifetime_ps": 41, "percent_of_heat": 2.1}, {"branch": 2, "at": "q = (1/11, 0, 0)", "equivalent_wavevectors": 2, "frequency_cm-1": 20, "speed_km_per_s": 3.1, "lifetime_ps": 64, "percent_of_heat": 1.9}, {"branch": 2, "at": "q = (1/11, 0, 1/7)", "equivalent_wavevectors": 2, "frequency_cm-1": 32, "speed_km_per_s": 4.3, "lifetime_ps": 32, "percent_of_heat": 1.7}], "heat_capacity_weighted_anharmonic_linewidth_percent_of_frequency": 2.4, "cubic_forces_at_classical_thermal_displacements_percent_of_harmonic": 15, "four_phonon_percent_of_heat_carrying_phonons_scattering": 8, "tunnelling_percent_of_conductivity": 6}, "ground_state": {"method": "r²SCAN+U", "program": "dft", "energy_above_hull_meV_per_atom": 0, "magnetic_order": "antiferromagnetic"}, "notes_on_the_results": {"notes": ["The direction of the lowest principal value lies 2° from the normal to a and b.", "The conductivity would be 10% higher without four-phonon scattering, and unchanged in the relaxation-time approximation.", "Our own correction for the longest sound waves, which phono3py's mesh samples poorly, gives 12% of the conductivity.", "The grains' walls are taken to scatter every phonon. The conductivity in grains includes 0.23 W/(m K) of tunnelling, which was calculated again with the walls' scattering added to the modes' widths. The values by axis within one grain include tunnelling.", "Tunnelling isn't calculated again for the mean values without four-phonon scattering and with one isotope of each element, but is held at 0.23 W/(m K).", "By the fitted force constants, the lowest optical mode at Γ is 61 cm⁻¹, moving the atoms mostly along a, with 66% of its kinetic energy on Rb, 14% on Te and 13% on Ni; and the lowest mode of the waves that double the cell, at the zone-boundary point q = (1, 0, 0) ≡ (0, 1, 0), is 22 cm⁻¹, moving the atoms mostly along a, with 98% of its kinetic energy on Rb. Under 40 cm⁻¹ the fit can be off by tens of cm⁻¹, and can hide a weak instability. A mode can be low because its atoms are heavy, so these shares needn't show which atom is held most loosely.", "A separate calculation of its harmonic spectrum, by frozen waves, found no imaginary mode at its own wavevectors."]}, "run_times": {"this_property": ["Drawing of randomly displaced supercells: 2 s on 4 vCPUs (Intel Xeon).", "r²SCAN+U single point, 68 runs (spin-polarised): from 12 s (66 atoms, 4 k-points) to 3.1 min (110 atoms, 2×2×2 k-mesh) on 16 vCPUs, summing to 53 min.", "PBEsol+U single point (22 atoms, 30 k-points, spin-polarised): 27 s on 4 vCPUs (Intel Xeon).", "PBEsol+U single point (22 atoms, 128 k-points, spin-polarised): 19 s on 16 vCPUs (Intel Xeon).", "PBEsol+U relaxation (22 atoms, 30 k-points, spin-polarised, 6 steps): 13 s on 16 vCPUs (Intel Xeon).", "PBEsol+U single point with band energies, 2 runs (22 atoms, 128 k-points, spin-polarised): 23 s (bands at 30 k-points) and 43 s (bands at 90 k-points) on 16 vCPUs (Intel Xeon).", "PBEsol+U DFPT permittivity and Born charges with their ground state (22 atoms, 54 k-points, further k-points of its own for the field's response, spin-polarised): 71 s on 16 vCPUs (Intel Xeon).", "phono3py and FourPhonon, phonon Boltzmann transport with three-phonon scattering and randomly sampled four-phonon processes, after a fit of force constants to given forces (11 atoms, 770 three-phonon q-points): 5.9 min on 16 vCPUs (AMD EPYC).", "Together these used 17 vCPU-hours."]}}